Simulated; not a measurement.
{"film": "amorphous In–Ga–Zn oxide (In:Ga:Zn = 2:1:1)", "defect": "one H in an oxygen vacancy", "method": "Plane-wave PAW DFT in VASP 6.6.1, with the potentials In_d, Ga_d_GW, Zn, O and H, at 450 eV, in a periodic amorphous cell of about 72 metal atoms, made self-consistent at the one k-point (¼, ¼, ¼). Each run begins with a rough one in PBEsol, which in a charged cell gives a BRMIX warning, as it starts from neutral atoms. Every run is a single point at a structure that r²SCAN relaxed in our DFT code, in a cell that a learned potential had quenched. A defect's structure is a minimum from a search about one site. It needn't be the lowest there, nor its charge the stable one. The cell has one defect for about 100 O, and a uniform background cancels any charge. Its O are matched to the perfect film's by the least movement, which also names any vacant site, and a distance from the defect is from the nearest of that site and its H. r²SCAN and LAK are meta-GGAs, and HSE06 is a screened hybrid. A shift is a core electron's binding energy, as XPS sees it, less its element's mean in the perfect cell. An initial-state shift has no hole, and is that of the depth of r²SCAN's 1s level, for the metals too. A shift with the hole comes from the cost in total energy of taking an electron from one atom's O 1s, In 3d, Ga 2p or Zn 2p shell and out of the cell, while the valence electrons relax, without spin, and the atoms and the other core electrons are held. That cost less the 1s level's depth is set against its mean over eight O, or two atoms of that metal, drawn at random from the perfect cell, and the difference is added to the initial-state shift. A defect's cell is aligned with the perfect one on the levels of the half of the atoms that lie furthest from the defect. The atoms described are any hydroxyl's O, the nearest metal to any H on metal and, where electrons are trapped, the nearby metal or pair of metals whose spheres gain most s electrons in r²SCAN. Beside an H, those must also match the metals that hold the electrons in our DFT code. If that leaves no O or no metal, the most changed one is added, which is that within 4 Å whose 1s level the defect moves most, up or down. In, Ga and Zn count as bonded to O within 2.65, 2.35 and 2.5 Å, and to H within 2.45, 2.2 and 2.25, and H to O within 1.3.", "film's_making": "The film is modelled by 8 cubic, periodic and stoichiometric cells of 171 atoms, with no surface and no hydrogen of their own. A learned potential cooled each from a melt, at 10 K/ps from 1,900 to 700 K, at no pressure. r²SCAN relaxed the cells to zero pressure, though a cube keeps a shear stress of about 1 GPa, and aged them: it put a vacancy (neutral, and +2) or a proton at each O, or a hydride beside each metal atom, relaxed, undid that and relaxed again, and kept any form that was over 0.04 eV lower with no O–O or metal–metal bond. A wider search can still find lower ones. A sputtered or ALD film isn't made so, and its structure may differ.", "known_errors": "An initial-state shift can have the wrong sign beside a defect: in our first 450 or so defects, r²SCAN's hole added 0.4 to 1.0 eV at a hydroxyl, and took 0.3 to 1.0 eV from a metal with trapped electrons, 0.2 ± 0.1 from a hydride's metal and 0.1 ± 0.2 from an O beside a vacancy. Beside a charged defect that was alone, with no free carriers, the shifts would be roughly 0.2 eV higher for each positive charge and lower for each negative one, which can be 100% of them, and that isn't added. The few drawn atoms leave the zero of the shifts with a hole unsure by about 0.04 eV, or 8% of a shift of 0.5 eV. In five defects' cells, a cutoff of 600 eV or four k-points moved r²SCAN's shifts by at most 0.01 eV, or 2% of their mean size. Between gases, such shifts were within about 5% of those of PySCF with all electrons, though each metal had only two or three gases. No larger cell was tried, and no second code has repeated a film.", "lab_check": "Against hydroxyls' measured O 1s shifts in eight crystalline hydroxides and oxyhydroxides, r²SCAN's were 14% (0.16 eV) off on average, mostly too small, which passes our bar of 25%. LAK's and HSE06's were 12% off. In amorphous InGaZnO₄, ZnGa₂O₄ and ZnAl₂O₄, seven separations of O 1s from a metal's line, less the same in that metal's own oxide, were 92% (0.23 eV) off in r²SCAN, which misses that bar, though the sources themselves scatter by 0.1 to 0.3 eV. The shifts of metal–metal bonds in GaSe and InSe had the right sign and were 33% too small, but are too few for a test. No shift at a vacancy or a hydride was checked.", "series": "XPS shifts: single H atoms in oxygen vacancies in amorphous In–Ga–Zn oxide (In:Ga:Zn = 2:1:1)", "cell": {"name": "cell 8, site 152", "atoms_with_no_defect": "In36 Ga18 Zn18 O99", "side_Å": 12.94, "film's_density_g/cm³": 6.1}, "charge": "−1", "hydrogen_is": "H on metal", "metals_about_the_vacant_site_in_the_perfect_film": "In3Zn", "atoms_within_4_Å_of_the_defect_or_described_below,_by_their_numbers_in_this_cell,_xyz_in_Å": "the vacant site: 0.20 0.67 -1.04; H 170: 0.00 0.00 0.00; In 20: 1.57 -0.53 -1.23; In 33: 0.36 1.63 0.85; Zn 61: -1.46 1.74 -1.98; O 154: -0.38 2.80 -0.77; In 19: 1.61 2.12 -2.08; Ga 44: -0.53 -2.45 0.26; O 157: -1.76 1.09 1.54; O 132: 1.29 -2.27 0.08; O 139: -1.80 -1.76 -0.92; O 108: 2.67 0.14 0.60; O 117: -0.47 -1.89 2.11; O 73: 0.81 0.67 2.69; O 159: -0.03 2.43 -3.40; In 22: 1.91 -1.26 1.91; O 167: -1.77 0.25 -3.31; O 113: 0.38 -1.98 -2.51; Zn 63: -1.96 -0.65 2.33; O 153: 2.27 2.64 0.19; Ga 41: -1.42 -1.51 -2.80; Zn 60: -0.22 0.97 -4.57; O 165: -3.21 2.24 -1.32; O 107: -0.31 3.35 1.95; Zn 69: -1.06 1.79 3.33", "about_this_form": ["In r²SCAN this form's highest filled level lies over the conduction edge or within 0.3 eV of it, so in a larger cell the band may take its electrons.", "Its H is bonded as at charge +1, and metals nearby trap the two further electrons. Except in Ga-rich films with no In, such forms nearly always lie over their site's form at +1 in HSE06, even with the Fermi level at the conduction edge."], "atoms": [{"line": "O 1s of atom 154", "is": "the most changed O within 4 Å", "neighbours_(and_how_many_O_each_metal_has)": "Zn at 1.93 Å (4 O), In at 2.14 Å (5 O), In at 2.16 Å (6 O), In at 2.47 Å (5 O)", "from_the_defect_Å": 2.23, "in_the_perfect_film": "In at 2.04 Å (6 O), Zn at 2.09 Å (5 O), In at 2.23 Å (6 O), In at 2.26 Å (7 O)", "moved_from_there_Å": 0.31, "initial-state_shift_in_r²SCAN_eV": -0.47, "of_which_the_change_from_the_perfect_film_eV": 0.44, "shift_with_the_hole_eV": {"r²SCAN": -0.72, "LAK": -0.75, "HSE06": -0.77}}, {"line": "In 3d of atom 33", "is": "the nearest metal to an H on metal", "neighbours": "O at 2.12, 2.14, 2.15, 2.26 and 2.29 Å; H at 1.87 Å; nearest metal Zn at 2.86 Å", "from_the_defect_Å": 1.87, "in_the_perfect_film": "O at 2.13, 2.15, 2.15, 2.23, 2.26, 2.26 and 2.62 Å; nearest metal Zn at 2.84 Å", "moved_from_there_Å": 0.08, "initial-state_shift_in_r²SCAN_eV": -0.4, "of_which_the_change_from_the_perfect_film_eV": -0.03, "shift_with_the_hole_eV": {"r²SCAN": -0.57, "LAK": -0.58, "HSE06": -0.61}}, {"line": "In 3d of atom 19", "is": "a metal with a share of the trapped electrons", "neighbours": "O at 2.11, 2.13, 2.26, 2.42 and 2.47 Å; nearest metal In at 2.79 Å", "from_the_defect_Å": 2.28, "in_the_perfect_film": "O at 2.08, 2.08, 2.12, 2.23, 2.24 and 2.28 Å; nearest metal Zn at 2.94 Å", "moved_from_there_Å": 0.41, "s_electrons_gained_in_r²SCAN": 0.13, "initial-state_shift_in_r²SCAN_eV": 0.0, "of_which_the_change_from_the_perfect_film_eV": 0.37, "shift_with_the_hole_eV": {"r²SCAN": -0.54, "LAK": -0.54, "HSE06": -0.57}}, {"line": "In 3d of atom 20", "is": "a metal with a share of the trapped electrons", "neighbours": "O at 2.19, 2.22, 2.23 and 2.27 Å; H at 2.06 Å; nearest metal In at 2.79 Å", "from_the_defect_Å": 1.83, "in_the_perfect_film": "O at 2.07, 2.15, 2.15, 2.17, 2.20 and 2.23 Å; nearest metal Zn at 2.86 Å", "moved_from_there_Å": 0.23, "s_electrons_gained_in_r²SCAN": 0.12, "initial-state_shift_in_r²SCAN_eV": -0.07, "of_which_the_change_from_the_perfect_film_eV": 0.56, "shift_with_the_hole_eV": {"r²SCAN": -0.67, "LAK": -0.7, "HSE06": -0.7}}], "other_atoms_within_4_Å": {"columns": "the atom (and its neighbours), its distance from the defect in Å, its initial-state shift in r²SCAN, and the change in that from the perfect film, in eV", "rows": ["Zn 61 (4 O, was 5 O) 2.19 0.17 0.59", "Ga 44 (4 O) 2.52 0.00 0.01", "O 157 (In2Zn2) 2.58 -0.58 -0.12", "O 132 (In3Ga) 2.61 -0.17 -0.07", "O 139 (InGa2) 2.68 0.14 -0.04", "O 108 (In2Ga, was In3Ga) 2.74 -0.81 -0.18", "O 117 (In2GaZn) 2.87 0.34 -0.05", "O 73 (In2GaZn) 2.89 -0.20 -0.03", "O 159 (InGaZn2) 2.96 0.10 0.07", "In 22 (7 O) 2.98 0.13 -0.01", "O 167 (InGaZn2) 3.03 0.41 0.25", "O 113 (InGaZn2) 3.04 -0.30 -0.02", "Zn 63 (4 O) 3.11 -0.29 -0.01", "O 153 (In3Ga) 3.12 0.05 -0.15", "Ga 41 (4 O) 3.23 0.09 0.04", "Zn 60 (5 O, was 4 O) 3.57 -0.19 0.06", "O 165 (InGaZn) 3.76 -0.40 -0.06", "O 107 (In3Zn) 3.88 -0.59 0.02", "Zn 69 (6 O) 3.93 -0.35 0.04"]}, "initial-state_shifts_in_r²SCAN_of_the_cell's_98_O": {"mean_change_from_the_perfect_film_of_the_13_within_4_Å_eV": 0.0, "greatest_eV": {"here": 1.21, "at_the_same_sites_in_the_perfect_film": 1.08}, "number_over_+0.8_eV": {"here": 2, "at_the_same_sites_in_the_perfect_film": 3}}, "rough_addition_to_the_shifts_beside_the_defect_if_it_were_alone,_with_no_background_or_free_carriers,_as_a_point_charge_in_the_film's_calculated_static_permittivity_eV": -0.19, "mean_seconds_for_one_hole_on_16_vCPUs,_with_the_last_two_starting_from_r²SCAN's_orbitals": {"the start in PBEsol": 271, "r²SCAN": 498, "LAK": 684, "HSE06": 3234}, "run_times": ["r²SCAN ground state, with core levels and field gradients, in VASP, 2 runs (171 atoms): 930 to 1,074 s each on 16 vCPUs (AMD EPYC, Intel Xeon).", "single points with a core hole in r²SCAN, then LAK, then HSE06, in VASP, 4 runs (171 atoms): 3,542 to 5,940 s each on 16 vCPUs (AMD EPYC, Intel Xeon).", "LAK ground state, with core levels and field gradients, in VASP (171 atoms): 831 s on 16 vCPUs (AMD EPYC).", "HSE06 ground state, with core levels and field gradients, in VASP (171 atoms): 2,364 s on 16 vCPUs (AMD EPYC)."]}